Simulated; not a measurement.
{"formula": "CoMnSc2O6", "space_group": "P2_1/c", "property": "band gap", "method": {"name": "HSE06, without phonons or spin–orbit coupling", "program": "dft", "known_error": "In our tests on 44 magnetic insulators of 3d metals, HSE06 missed the measured gap, mostly an edge of absorption, by 0.7 eV on average, and was usually too wide."}, "notes": ["The least direct gap is taken within one spin.", "Excitations within a partly filled d shell can absorb light far below this gap.", "Coordinates of k are in the reciprocal axes of the conventional cell.", "The remaining notes are on the crystal's structure and ground state.", "r²SCAN+U can choose the wrong magnetic order, or give one to a crystal that really has none."], "values": {"band_gap_eV": 2.79, "gap_type": "between opposite spins", "valence_top_at": "Γ", "conduction_bottom_at": "zone-boundary point k = (0.5, 0.5, −0.5)", "least_direct_gap_eV": 3.02, "least_direct_gap_at": "zone-boundary point k = (0.5, 0, 0)", "sizes_of_the_largest_moments_within_atomic_spheres_μB": {"Mn": 2.67, "Co": 2.57}}, "structure": {"cell": {"a": 5.009, "b": 5.35, "c": 8.937, "beta": 123.25}, "sites": [["Co", "2a", 0, 0, 0], ["Mn", "2d", 0.5, 0, 0.5], ["Sc", "4e", 0.2153, 0.0736, 0.7444], ["O", "4e", 0.1329, 0.1839, 0.436], ["O", "4e", 0.2432, 0.7052, 0.419], ["O", "4e", 0.4074, 0.0647, 0.2647]], "relaxed_in": "r²SCAN+U (U = 2.3 eV on Co and 1.7 eV on Mn)", "starting_structure": "a guess, made by putting other elements into a known structure and scaling its cell"}, "ground_state": {"method": "r²SCAN+U", "program": "dft", "energy_above_hull_meV_per_atom": 33, "band_gap_eV": 1.82, "magnetic_order": "ferromagnetic"}, "notes_on_the_results": {"notes": ["The valence top is in the minority spin, and the conduction bottom in the other."]}, "run_times": {"this_property": ["HSE06 single point with band energies (20 atoms, 36 k-points, bands at 7 k-points, spin-polarised): 98 s on 16 vCPUs (AMD EPYC)."]}}